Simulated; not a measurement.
{"material": "amorphous Ge₄₁S₅₉", "family": "selector and phase-change alloys", "design": {"base": "Ge", "second": "S", "second_percent": 59, "third": null, "third_percent": 0, "fourth": null, "fourth_percent": 0}, "nominal_atomic_percent": {"Ge": 41.0, "S": 59.0}, "method": "One cell of this glass, which learned potentials quenched from the melt and DFT then relaxed. One cell's values scatter about the glass's. The melts were cooled under a load, which was chosen to bring six trial glasses near their measured densities. So fast a quench leaves more disorder than a real glass has, and the composition may really crystallise or unmix. VASP then calculated the cells in r²SCAN+rVV10 at one k-point, without spin. A cell counts as relaxed if no force is over 0.15 eV/Å. A learned potential proposes how the ions follow a strain or a field, and directions in which it slides are pinned. That can leave one cell's modulus a fifth too high. The moduli are Voigt's averages, an upper bound. Neighbours are counted within 0.4 Å of the sum of their covalent radii but not across four-membered rings, and their means are over the atoms. The mean bond length averages each kind of bond's median. The formation energy is from the elements' crystals and molecules, whose runs had their own cutoff and k-meshes, with no correction. The electrons' responses are plain r²SCAN's. The spectrum is of independent electrons on a finer mesh, with the empty bands raised by HSE06's shift. Tauc's line is fitted where α is 100,000 to 400,000 per cm. The index is at 1550 nm, from that spectrum alone. The index leaves out the defects' absorption, below the Tauc gap or under 0.25 eV in r²SCAN. A nearly gapless cell's index can be a fifth from the others'.", "check_against_measurements": {"summary": "Against measurements on chalcogenide films and glasses, this method's mean error, and its root-mean-square error in a change, were: density 3% low and 4% (32 cases, and 1 with no value); Young's modulus 14% low and 20% (32 cases); index 7% high and 11% (18 cases); dielectric constant κ 4% high and 24% (8 cases, and 2 with no value); Tauc gap 22% low and 29% (27 cases). Over amorphous materials of all sorts, they were 1% high and 2% for 50 bond lengths, and 1% high and 13% for 53 coordination numbers. Between like materials the Tauc gap did no better than predicting no change. There were too few cases to judge dielectric constant κ. No formation energy or thermal conductivity was compared.", "properties": {"density": {"bar": "met", "least_change_taken_as_resolved": "10%"}, "Young's modulus": {"bar": "missed, with an error in a change of 20%, against a bar of 13% and 44% for predicting no change", "least_change_taken_as_resolved": "22%"}, "refractive index": {"bar": "missed, with an error in a change of 11%, against a bar of 3.5% and 22% for predicting no change", "least_change_taken_as_resolved": "13%"}, "mean bond length": {"bar": "missed, with an error in a change of 2.7% among films, against a bar of 2% and 22% for predicting no change", "least_change_taken_as_resolved": "4%"}, "mean coordination number": {"bar": "missed, with an error in a change of 13% (15% among films), against a bar of 10% and 69% for predicting no change", "least_change_taken_as_resolved": "17%"}}, "failed": {"Tauc gap, between like materials": "an error in a change of 29%, against a bar of 9% and 24% for predicting no change"}}, "atoms_in_the_cell": {"Ge": 41, "S": 59}, "density_g_per_cm3": 3.281, "youngs_modulus_gpa": 30.697, "mean_coordination": 2.8, "mean_bond_length_angstrom": 2.281, "formation_energy_ev_per_atom": -0.244, "static_dielectric_constant": 11.813, "refractive_index": 2.538, "tauc_gap_ev": 1.836, "bulk_modulus_gpa": 20.016, "shear_modulus_gpa": 12.334, "electronic_dielectric_constant": 6.442, "hse06_gap_between_levels_at_gamma_ev": 1.485, "failures": [], "structure_from_the_learned_potential": {"cubic_cell_side_angstrom": 13.369, "positions_angstrom": {"Ge": [[4.722, 3.35, 11.839], [10.553, 2.306, 1.749], [9.336, 5.552, 1.76], [3.184, 6.552, 5.061], [10.65, 10.423, 3.343], [4.414, 11.854, 10.099], [6.611, 4.212, 9.072], [1.738, 9.368, 4.266], [3.941, 7.065, 11.074], [7.229, 0.588, 9.91], [12.16, 8.1, 11.479], [12.3, 6.838, 0.428], [10.387, 1.849, 7.612], [5.558, 7.216, 7.307], [8.233, 12.687, 1.571], [4.461, 6.097, 0.978], [11.326, 4.473, 10.956], [0.86, 6.176, 4.255], [7.388, 10.944, 11.541], [1.83, 13.015, 12.166], [1.266, 10.482, 10.06], [10.262, 10.426, 13.259], [1.384, 3.181, 4.959], [7.926, 3.283, 12.769], [7.03, 3.156, 6.721], [11.998, 7.541, 7.936], [0.899, 11.991, 6.086], [3.623, 0.352, 5.0], [3.945, 4.999, 3.209], [12.526, 12.683, 1.407], [3.224, 11.853, 2.062], [8.851, 9.09, 5.707], [13.088, 0.605, 9.564], [12.789, 3.989, 8.943], [12.563, 4.632, 5.471], [9.884, 13.243, 4.86], [7.184, 10.321, 8.318], [4.858, 2.463, 5.413], [1.803, 5.066, 12.225], [5.491, 9.451, 2.514], [8.458, 5.928, 5.3]], "S": [[1.283, 10.867, 12.236], [6.209, 5.947, 5.597], [5.805, 9.38, 6.856], [11.766, 12.333, 3.658], [3.168, 12.319, 6.609], [8.644, 3.716, 5.23], [8.171, 1.22, 7.465], [11.519, 1.273, 5.848], [11.452, 9.444, 1.467], [3.791, 10.027, 1.044], [10.637, 3.993, 7.966], [0.152, 5.616, 7.482], [9.898, 2.301, 12.953], [6.004, 7.615, 1.173], [1.438, 11.394, 3.369], [1.679, 1.124, 4.131], [10.946, 4.311, 2.64], [8.525, 11.012, 3.213], [6.13, 1.935, 12.843], [11.11, 9.231, 5.089], [8.266, 4.018, 10.628], [1.032, 9.582, 6.32], [7.514, 4.373, 1.294], [13.028, 4.73, 12.71], [0.046, 11.864, 8.74], [3.875, 8.641, 4.333], [5.426, 5.447, 12.276], [2.787, 3.169, 12.904], [2.664, 0.249, 0.761], [3.391, 6.84, 7.277], [11.06, 10.07, 11.235], [10.016, 6.486, 13.26], [4.819, 12.715, 3.35], [0.69, 2.173, 8.312], [5.188, 3.153, 3.302], [3.342, 10.081, 9.315], [8.802, 7.01, 3.358], [3.182, 3.669, 6.281], [2.398, 5.531, 10.184], [4.753, 3.067, 9.62], [0.474, 8.409, 9.891], [0.602, 7.976, 2.961], [10.347, 12.612, 0.331], [0.006, 0.868, 11.765], [7.026, 9.218, 10.22], [1.736, 4.439, 2.877], [8.777, 12.386, 10.66], [9.374, 7.025, 6.979], [5.443, 11.908, 12.056], [8.079, 9.967, 0.038], [5.952, 12.34, 8.493], [6.299, 6.464, 9.265], [9.019, 1.209, 2.983], [2.523, 6.913, 13.359], [10.89, 0.863, 9.556], [9.163, 10.643, 7.515], [3.023, 0.203, 10.331], [12.619, 1.617, 1.7], [11.02, 6.72, 10.015]]}}, "structure_relaxed_by_dft": {"cubic_cell_side_angstrom": 13.508, "positions_angstrom": {"Ge": [[4.961, 3.517, 11.946], [10.739, 2.272, 1.766], [9.609, 5.576, 1.882], [3.191, 6.433, 4.959], [10.671, 10.573, 3.421], [4.454, 12.055, 10.252], [7.133, 4.378, 9.251], [1.733, 9.406, 4.343], [4.169, 7.182, 10.967], [7.382, 0.604, 9.947], [12.342, 8.147, 11.624], [12.57, 6.88, 0.426], [10.463, 1.82, 7.708], [5.57, 7.275, 7.312], [8.348, 12.853, 1.577], [4.434, 6.269, 0.935], [11.51, 4.499, 11.158], [0.786, 6.148, 4.31], [7.459, 11.109, 11.65], [1.833, 13.201, 12.29], [1.281, 10.6, 10.217], [10.318, 10.479, 13.452], [1.278, 3.143, 4.911], [8.095, 3.444, 13.102], [7.021, 3.284, 6.735], [12.053, 7.501, 8.002], [0.881, 12.078, 6.173], [3.506, 0.412, 4.955], [3.803, 4.94, 2.97], [12.629, 12.743, 1.39], [3.18, 11.92, 2.025], [8.876, 9.181, 5.849], [13.242, 0.594, 9.636], [12.865, 3.964, 9.051], [12.61, 4.601, 5.56], [10.028, 13.4, 4.936], [7.1, 10.415, 8.419], [4.903, 2.449, 5.184], [1.97, 5.199, 12.291], [5.453, 9.579, 2.615], [8.642, 5.95, 5.375]], "S": [[1.273, 11.053, 12.379], [6.369, 6.082, 5.581], [5.732, 9.48, 6.931], [11.869, 12.451, 3.66], [3.144, 12.491, 6.603], [8.78, 3.756, 5.248], [8.293, 1.209, 7.554], [11.636, 1.292, 5.928], [11.425, 9.465, 1.58], [3.874, 10.134, 0.989], [10.722, 3.969, 8.095], [0.069, 5.633, 7.572], [10.002, 2.295, 13.156], [6.054, 7.639, 1.496], [1.391, 11.374, 3.316], [1.462, 1.051, 4.168], [11.245, 4.262, 2.64], [8.543, 11.126, 3.219], [6.301, 2.097, 13.052], [11.135, 9.529, 5.281], [8.431, 4.531, 11.21], [1.065, 9.663, 6.407], [7.731, 4.457, 1.551], [13.328, 4.819, 12.803], [0.058, 11.963, 8.85], [3.847, 8.615, 4.329], [5.561, 5.652, 12.498], [2.967, 3.285, 12.946], [2.574, 0.241, 0.802], [3.431, 6.76, 7.18], [11.18, 10.096, 11.445], [10.266, 6.486, 13.479], [4.721, 12.808, 3.33], [0.662, 2.165, 8.356], [4.896, 3.051, 2.946], [3.377, 10.263, 9.484], [9.253, 7.065, 3.509], [3.153, 3.67, 6.066], [2.559, 5.596, 10.229], [5.163, 3.203, 9.771], [0.52, 8.52, 10.055], [0.479, 8.017, 3.114], [10.443, 12.686, 0.311], [0.006, 0.907, 11.841], [6.96, 9.374, 10.371], [1.532, 4.475, 2.799], [8.898, 12.47, 10.731], [9.493, 7.071, 7.111], [5.545, 12.167, 12.179], [8.107, 10.089, 0.021], [5.968, 12.493, 8.599], [6.153, 6.615, 9.353], [9.182, 1.215, 3.011], [2.524, 7.062, 13.489], [11.037, 0.824, 9.642], [9.107, 10.718, 7.645], [3.068, 0.277, 10.488], [12.786, 1.547, 1.627], [11.212, 6.716, 10.162]]}}, "run_times": ["melt and quench on a learned NEP in LAMMPS, and an anneal on PET-MAD-S 1.6, 6 runs (100 atoms): 898 to 923 s each on 4 vCPUs (AMD EPYC).", "r²SCAN+rVV10 relaxation in VASP, 6 runs (100 atoms): 330 to 1,461 s each on 16 vCPUs (AMD EPYC, Intel Xeon).", "r²SCAN response to a field in VASP, 4 runs (100 atoms): 911 to 4,341 s each on 16 vCPUs (AMD EPYC, Intel Xeon).", "r²SCAN+rVV10 force constants in VASP, 4 runs (100 atoms): 446 to 691 s each on 16 vCPUs (AMD EPYC, Intel Xeon).", "r²SCAN+rVV10 elastic constants in VASP, 6 runs (100 atoms): 652 to 1,124 s each on 16 vCPUs (AMD EPYC, Intel Xeon).", "HSE06 levels in VASP, 4 runs (100 atoms): 106 to 166 s each on 16 vCPUs (AMD EPYC, Intel Xeon).", "r²SCAN optical spectrum in VASP, 4 runs (100 atoms): 377 to 471 s each on 16 vCPUs (Intel Xeon)."]}